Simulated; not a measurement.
{"formula": "Cu2MgGeTe4", "space_group": "I-42m", "property": "point defect", "of": {"defect": "Mg vacancy"}, "method": {"name": "HSE06 supercell at one k-point, with the atoms held where r²SCAN+rVV10 left them after a search in PBEsol, and corrected for its size", "program": "VASP 6.6.1, with our DFT code for the band gap and the permittivities, our DFT code for the step to the valence-band top, and pydefect 0.10.1 for the correction", "known_error": "This sort of defect wasn't checked systematically, but donors' levels deeper than 0.1 eV were 0.3 eV from measured ones on average, and anion vacancies' 0.5 eV. Any check of this hybrid's levels against measurement, here or in the notes, used r²SCAN's step from the supercell's highest filled level to the valence-band top. None was repeated with the hybrid's own step, which is used here. That step is calculated in our DFT code, and is taken to be the same in VASP."}, "notes": ["At a charge of 0 or above, the vacancy's holes can bond the anions around it in many ways. So further starting structures brought those anions together, or moved one towards the empty site. The most promising new structures, if any, were also relaxed in r²SCAN+rVV10, and count where it finds them clearly lower. A still lower one isn't ruled out.", "The remaining notes are on the crystal's structure and ground state.", "The ground state's two gaps alone don't show whether spin–orbit coupling has inverted the bands.", "r²SCAN+rVV10 puts Cu's and Ag's filled d levels too high, so such a compound's gap is typically 0.6 to 1.1 eV too narrow, and can close.", "With spin–orbit coupling a gap in r²SCAN+rVV10 is usually too narrow, unless the bands are inverted, so it needn't be nearer the real one than the gap without."], "caution": "Some of these results are doubtful; see the notes after them.", "structure": {"cell": {"a": 6.142, "c": 11.887}, "sites": [["Cu", "4d", 0, 0.5, 0.25], ["Mg", "2a", 0, 0, 0], ["Ge", "2b", 0, 0, 0.5], ["Te", "8i", 0.2379, 0.2379, 0.3636]], "relaxed_in": "r²SCAN+rVV10", "starting_structure": "a calculated one from the Alexandria database"}, "values": {"host_band_gap_eV": 0.88, "stable_charges": [0, -1, -2], "further_charges_may_be_stable": true, "transition_levels": [{"charges": "0/-1", "above_valence_band_eV": null, "below_conduction_band_eV": null}, {"charges": "-1/-2", "above_valence_band_eV": null, "below_conduction_band_eV": null}]}, "ground_state": {"method": "r²SCAN+rVV10", "program": "our DFT code", "energy_above_hull_meV_per_atom": 31, "magnetic_order": "none"}, "notes_on_the_results": {"notes": ["Charges from +2 to −2 were calculated, in a supercell of 48 atoms whose images lie 11.4 Å apart. There, at one mean-value k-point, away from Γ, VASP relaxed ten defect structures with PBEsol, and then, with r²SCAN+rVV10, the best at each charge that the defect held. A relaxation stops, often at its first step in the second functional, once it is predicted to gain under 4 meV more in the first or 8 meV in the second, and that gain is counted. One that runs out of steps may have up to 50 meV left. The size correction (after Kumagai and Oba) uses a static permittivity of 11.1 to 12.3 by axis, from our DFT code's perturbation theory with r²SCAN. That functional gives this crystal a direct gap of only 0.43 eV, so the permittivity is a rough one, from a coarse k-mesh that avoids the points of high symmetry.", "VASP then ran HSE06 on two of the defect's structures and on the perfect cell, with the atoms held. Those are the states that were stable in r²SCAN or might become so, and the hybrid hasn't tested any other charge. The valence-band top is the perfect cell's highest level, moved by HSE06's own step from its k-point to the true top, and the gap of 0.9 eV is HSE06's by our DFT code. These values leave out spin–orbit coupling, which narrows the ground state's gap by 0.15 eV. The step from the perfect cell's highest filled level to the valence-band top is 0.20 eV, by two HSE06 runs in our DFT code on r²SCAN+rVV10's structures: the perfect supercell at its one k-point, and the crystal's own cell on a k-mesh. Having only one k-point shifts that level, usually downwards through the exact exchange, and counting the step from it cancels that error.", "A carrier is widely spread in the hybrid. In so small a cell its exchange with itself and the size correction then make its level too deep, so that isn't settled. In our tests such acceptors came out 0.15 to 0.35 eV deeper than measured.", "As the Fermi level rises through the gap, the defect's charge goes from 0 to −1, then −2. (0/−1) isn't settled: at a charge of 0, a further hole may well be held like the one before it, but this method can't show by how much. (−1/−2) isn't settled, and came out 0.41 eV above the valence-band top and 0.47 eV below the conduction-band bottom. It isn't known whether the defect can turn positive.", "Counting from the valence-band top, the study from r²SCAN+rVV10's energies, in the same gap, has (0/−1) shallow, about 0.046 eV from the valence-band top by a hydrogen-like model; (−1/−2) shallow, about 0.18 eV from the valence-band top by a hydrogen-like model.", "At a charge of −2, its 4 nearest Te (at first 2.79 Å away) move about 0.25 Å inwards. At a charge of −1, with one unpaired electron and 41% of the atoms' spin on five Te and two Cu, its 4 nearest Te (at first 2.79 Å away) move about 0.25 Å inwards.", "At a charge of −1 a carrier has a wide orbital, which in so small a cell gains up to 0.10 eV too much by exchange with itself, so it may be bound that much less.", "The study in r²SCAN has these doubts, which the hybrid hasn't tested. With the Fermi level at the conduction-band bottom, Cu on Mg's site and a distant vacancy of Cu together cost 0.6 eV less, so there this vacancy may turn into such a pair."]}, "run_times": {"this_property": ["Our DFT code, r²SCAN single point, 2 runs (8 atoms): 12 s (75 k-points) and 17 s (200 k-points) on 4 vCPUs (Intel Xeon 6975P-C).", "Our DFT code, r²SCAN single point with band energies, 3 runs (8 atoms): from 18 s (75 k-points, bands at 4 k-points) to 72 s (5×5×5 k-mesh, bands at 70 k-points) on 4 vCPUs, summing to 1.9 min.", "Our DFT code, HSE06 single point with band energies (8 atoms, 75 k-points, bands at 2 k-points): 58 s on 16 vCPUs (AMD EPYC).", "Our DFT code, HSE06 single point (8 atoms, 75 k-points): 30 s on 16 vCPUs (AMD EPYC).", "Our DFT code, r²SCAN DFPT permittivity and Born charges with their ground state (8 atoms, 32 k-points): 7.1 min on 4 vCPUs (Intel Xeon 6975P-C).", "Our DFT code, r²SCAN DFPT Γ-point phonons with their ground state (8 atoms, 32 k-points): 16 min on 4 vCPUs (AMD EPYC 9R45).", "pydefect, finite-size charge corrections, 7 runs: 2 to 3 s each on 4 vCPUs (AMD EPYC), summing to 17 s.", "Our DFT code, HSE06 single point of the perfect supercell for the step to the valence-band top (48 atoms, 1 k-point): 77 s on 16 vCPUs (Intel Xeon).", "Our DFT code, HSE06 single point with band edges for the step to the valence-band top (8 atoms, 125 k-points): 2.6 min on 16 vCPUs (Intel Xeon).", "Its runs, timed or not, include those on the perfect crystal, and the semilocal search for the defect's structures."]}}